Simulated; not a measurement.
{"formula": "Sr2ScO3Cl", "space_group": "P4/nmm", "property": "band gap under pressure", "method": {"name": "r²SCAN, from cells of slightly less and more volume with the shape and atoms relaxed, at 0 K", "program": "dft", "known_error": "In our tests of r²SCAN on nine mostly stiff crystals without moments, the gap's dE/d ln V was on average 1.0 eV from the measured one and its dE/dP 7 meV per GPa, though a soft crystal's error per GPa can be many times that."}, "notes": ["The remaining notes are on the crystal's structure and ground state.", "The gap in r²SCAN is typically 20 to 30% too narrow, by our tests."], "structure": {"origin_choice": 2, "cell": {"a": 4.08, "c": 14.119}, "sites": [["Sr", "2c", 0.25, 0.25, 0.0958], ["Sr", "2c", 0.25, 0.25, 0.3474], ["Sc", "2c", 0.25, 0.25, 0.7863], ["O", "2c", 0.25, 0.25, 0.926], ["O", "4f", 0.75, 0.25, 0.2366], ["Cl", "2c", 0.25, 0.25, 0.5753]], "relaxed_in": "r²SCAN", "starting_structure": "a calculated one from the Open Quantum Materials Database"}, "values": {"gap_slope_with_pressure_meV_per_GPa": 55.7, "gap_slope_with_log_volume_eV": -4.27, "least_direct_gap_slope_with_log_volume_eV": -3.81, "hydrostatic_bulk_modulus_GPa": 76.7}, "ground_state": {"method": "r²SCAN", "program": "dft", "energy_above_hull_meV_per_atom": 0, "band_gap_eV": 4.61, "magnetic_order": "none"}, "notes_on_the_results": {"notes": ["With 2% less and more volume (steps of 0.02 in ln V), and the shape and atoms relaxed, the pressure changes by +1.68 and −1.39 GPa, which is a bulk modulus of 76.7 GPa. Each 1% of volume changes a by 0.23% and c by 0.53%.", "The r²SCAN gap changes by +90 meV when squeezed and by −81 meV when stretched, so dE/d ln V is −4.27 eV and dE/dP is 55.7 meV per GPa.", "The least direct gap changes by +78 meV when squeezed and by −74 meV when stretched, so its dE/d ln V is −3.81 eV and its dE/dP is 49.7 meV per GPa."]}, "run_times": {"this_property": ["r²SCAN relaxation in a fixed cell, 7 runs (14 atoms, 243 k-points): from 9 s (2 steps) to 17 s (5 steps) on 16 vCPUs (AMD EPYC), summing to 97 s.", "r²SCAN single point with band energies, 3 runs (14 atoms, 36 k-points): from 11 s to 13 s (both of those: bands at 30 k-points) on 4 vCPUs (AMD EPYC), summing to 36 s.", "Together these used 28 vCPU-minutes."]}}